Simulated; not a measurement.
{"formula": "Li2ZrGeSe4", "space_group": "P2/m", "property": "spin–orbit splittings at the band edges", "method": {"name": "r²SCAN with spin–orbit coupling", "program": "dft", "known_error": "In our tests on 11 semiconductors with no atom heavier than tellurium, r²SCAN's split-off energies were typically 5% under the measured ones (in Carrier and Wei, arXiv:cond-mat/0403409), while its gaps are usually too narrow, and its spin splittings have had only one test against measurement (Sakano et al., arXiv:1205.3005)."}, "notes": ["The bands, and so the gap, were made self-consistent with spin–orbit coupling, with no atom moved.", "The crystal has an inversion, which with time reversal keeps every level twofold, so no band's spins are split.", "Coordinates of k are in the reciprocal axes of the conventional cell."], "caution": "The crystal's structure or ground state is in some doubt; see the notes after the results.", "values": {"r²SCAN_gap_without_the_coupling_eV": 0.1, "r²SCAN_gap_with_the_coupling_eV": 0.1, "valence_top_at": "zone-boundary point k = (0, 0.5, 0)", "conduction_bottom_at": "Γ", "valence_spin_splitting_meV": 0, "valence_spin_splitting_coefficient_α_eV_Å": 0, "conduction_spin_splitting_meV": 0, "conduction_spin_splitting_coefficient_α_eV_Å": 0}, "structure": {"cell": {"a": 6.702, "b": 3.897, "c": 6.858, "beta": 108.95}, "sites": [["Li", "1a", 0, 0, 0], ["Li", "1f", 0, 0.5, 0.5], ["Zr", "1e", 0.5, 0.5, 0], ["Ge", "1g", 0.5, 0, 0.5], ["Se", "2m", 0.2594, 0, 0.7577], ["Se", "2n", 0.2575, 0.5, 0.2426]], "relaxed_in": "r²SCAN", "starting_structure": "a calculated one from the Alexandria database"}, "ground_state": {"method": "r²SCAN", "program": "dft", "energy_above_hull_meV_per_atom": 40, "magnetic_order": "none"}, "notes_on_the_results": {"notes": ["Without the coupling, neither edge is a threefold level that lies clear of the other bands, so no split-off energy is given.", "The remaining notes are on the crystal's structure and ground state.", "In r²SCAN, a gap as narrow as this crystal's is often half the real one, or less."]}, "run_times": {"this_property": ["r²SCAN+SOC single point with band energies (8 atoms, 100 k-points, with a search for the band edges over many further k-points): 18 s on 16 vCPUs (Intel Xeon)."]}}